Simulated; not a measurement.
{"material": "amorphous Ga₈Te₈₀S₁₂", "nominal_atomic_percent": {"Ga": 8.0, "S": 12.0, "Te": 80.0}, "how_its_cells_were_made": "A learned potential (a NEP) cooled 6 melts of about 100 atoms (starting temperature 1200 K) at 0.7 K/ps, under 0.3 GPa, and another, PET-MAD, annealed them. VASP, in r²SCAN+rVV10 without spin, then relaxed each glass's atoms and volume at 0 K. The melts were cooled under a load, which was chosen to bring six trial glasses near their measured densities. So fast a quench leaves more disorder than a real glass has, and the composition may really crystallise or unmix.", "caution": "Some of these results are doubtful; see the notes after them.", "cell": "Number 1 of 6. One cell's values scatter about the glass's.", "atoms_in_the_cell": {"Ga": 8, "S": 12, "Te": 80}, "structure": {"method": "A learned potential's quench, last relaxed in r²SCAN+rVV10 by our DFT code.", "cubic_cell_side_angstrom": 15.123, "positions_angstrom": {"Ga": [[14.07, 6.43, 14.63], [13.67, 8.21, 2.49], [12.55, 9.7, 14.39], [10.25, 8.75, 3.84], [14.16, 12.19, 12.81], [12.24, 11.48, 2.76], [9.33, 10.58, 0.83], [10.69, 6.88, 0.67]], "S": [[13.57, 10.18, 1.31], [9.3, 7.15, 5.18], [0.65, 5.05, 14.02], [13.92, 8.28, 13.32], [11.98, 5.47, 14.6], [10.64, 12.34, 1.42], [11.65, 10.33, 4.64], [11.6, 7.2, 2.75], [10.4, 8.89, 14.7], [14.95, 6.64, 1.59], [8.46, 9.58, 2.69], [12.1, 11.55, 13.23]], "Te": [[12.83, 8.62, 9.81], [10.4, 2.67, 15.07], [5.1, 9.79, 9.89], [7.68, 14.89, 11.81], [11.74, 1.47, 3.1], [2.98, 3.45, 4.5], [2.49, 7.28, 7.28], [6.76, 7.5, 2.19], [2.22, 0.46, 8.9], [8.0, 2.11, 7.6], [8.9, 14.26, 2.86], [1.81, 2.43, 1.76], [9.27, 3.18, 12.37], [11.88, 3.29, 9.09], [10.85, 7.03, 11.41], [5.31, 13.49, 11.58], [7.4, 11.05, 14.27], [8.42, 5.59, 0.98], [7.3, 8.81, 11.58], [8.73, 12.48, 5.25], [9.2, 12.62, 11.31], [5.11, 5.07, 2.69], [8.11, 3.45, 3.41], [5.09, 7.4, 14.03], [6.06, 13.15, 0.26], [2.71, 10.78, 14.8], [12.02, 12.94, 9.27], [1.65, 7.22, 4.46], [2.96, 7.68, 10.39], [2.12, 12.53, 10.96], [0.73, 4.33, 7.98], [9.89, 9.48, 10.41], [10.29, 5.57, 8.23], [6.23, 1.8, 0.32], [8.9, 8.25, 7.3], [4.34, 5.81, 11.89], [2.11, 1.64, 13.07], [14.03, 4.34, 4.97], [11.93, 4.12, 11.74], [12.4, 7.29, 7.42], [6.78, 0.79, 3.84], [0.8, 10.37, 12.14], [0.64, 2.23, 5.44], [2.88, 14.96, 2.06], [4.18, 4.38, 7.03], [0.03, 13.52, 14.98], [14.97, 1.98, 9.2], [10.36, 3.06, 4.89], [0.23, 3.84, 11.98], [12.16, 0.3, 12.45], [3.8, 1.73, 10.89], [6.12, 13.39, 5.22], [10.23, 0.4, 8.6], [6.13, 7.68, 7.48], [2.67, 8.03, 0.11], [2.86, 11.34, 8.43], [4.28, 11.74, 1.9], [13.98, 13.41, 3.39], [6.51, 5.39, 5.83], [5.55, 13.55, 8.74], [13.58, 0.69, 14.81], [2.87, 14.64, 4.88], [8.78, 0.39, 0.08], [4.01, 10.6, 5.52], [3.91, 3.88, 0.43], [0.29, 6.05, 10.25], [14.58, 8.95, 4.8], [1.69, 12.13, 4.8], [13.78, 12.54, 7.21], [8.12, 6.12, 12.1], [13.43, 3.63, 2.39], [3.63, 8.97, 3.25], [9.18, 12.82, 8.39], [12.75, 14.63, 5.52], [0.85, 9.44, 8.14], [5.25, 1.16, 8.03], [7.79, 4.01, 9.69], [6.26, 2.7, 12.81], [2.64, 14.01, 13.89], [14.3, 14.22, 11.13]]}}, "density": {"method": "The volume that VASP's r²SCAN+rVV10 gave after the learned potential's quench.", "known_error": "It was about 4% under the measured density in 32 chalcogenide glasses and films.", "g_per_cm3": 5.35}, "thermal_conductivity": {"method": "Calculated by the harmonic theory of Allen and Feldman, in r²SCAN+rVV10 without spin, by our plane-wave PAW DFT code. That relaxed the cell's atoms again at its volume, to 0.003 eV/Å, and found its force constants by perturbation theory, at 420 eV and Γ. They were interpolated to 4×4×4 wavevectors. The long-ranged forces of the Born charges are left out in this cell, where the filled and empty levels at that k-point, which may be a defect's, lie within 0.5 eV, and the levels there are smeared by 0.05 eV. A mode's diffusivity sums its couplings to the others by the heat flux, and we gave that sum's delta function a Gaussian's standard deviation of 0.29 meV, which is four spacings of the lower half of the modes. The modes have Bose–Einstein statistics, and the structure is frozen at every temperature. Anharmonicity, the long free paths of sound waves, any electrons' heat and a film's interfaces are left out.", "known_error": "It usually reads low, and it failed its check on changes. For about 35 chalcogenide glasses and films at room temperature, it gave a median of about 0.75 of the measured value, and 0.6 to 1.15 for eight in ten. Most bulk selenides read about 0.7, as did Ge₂Sb₂Te₅, the best-measured film, while one laboratory's films and two Te-rich glasses mostly read high. It followed the changes among bulk Ge–Ga–Se glasses, but among like tellurides it did worse than assuming none. Other temperatures are unchecked, and many such glasses soften or crystallise below 600 K.", "at_300_k_w_per_m_k": 0.142, "along_x_y_and_z_at_300_k_w_per_m_k": [0.153, 0.128, 0.145], "by_temperature_w_per_m_k": {"100 K": 0.133, "150 K": 0.139, "200 K": 0.14, "250 K": 0.141, "300 K": 0.142, "400 K": 0.142, "500 K": 0.143, "600 K": 0.143}}, "notes_on_the_results": {"caution": ["Some or all of this glass's cells have partly unmixed, into domains about as wide as a cell. So the values can depend on the cell's size, and needn't be a uniform glass's. "]}, "run_times": ["r²SCAN+rVV10 relaxation, perturbation theory and Allen–Feldman sums in our DFT code (100 atoms): 4,661 s on 16 vCPUs (AMD EPYC)."]}